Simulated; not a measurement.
{"film": "amorphous Al₃O₃N", "guest": "Rh", "charge": "0", "method": "Plane-wave PAW DFT in our DFT code, at Γ, in fixed periodic cells with one added atom of the guest. Many starts were proposed by a learned potential, and r²SCAN found every structure here, with a cutoff of 330 eV, coarse grids and a held total spin. Energies are single points at those structures, with a free spin and the program's search for lower electronic states, in r²SCAN, r²SCAN+rVV10 and PBEsol at 570 eV, and in HSE06 and DD-PBE0 at 510 eV. (The cutoffs are smooth, and the program's warnings quote their upper ends, 10% higher.) Another method may prefer another site, spin or path than r²SCAN's. DD-PBE0 is PBE0 with 1/ε∞ of exact exchange, here 0.31. A full shell with a wide gap was tested for a magnetic state only in r²SCAN. There is no spin–orbit coupling, and no thermal or zero-point term. A cell's highest filled and lowest empty Kohn–Sham levels are given where they lie at the guest, shifted for its images, which can put them outside the gap.", "cells": "The film is modelled by 6 periodic cells, with no surface, which were chosen from 12 for a low energy and a wide gap. First the learned potential PET-MAD-S 1.6 quenched them from the melt at a median rate of about 60 K/ps, with springs to keep hot anions from pairing. r²SCAN, in an earlier build of our DFT code, then aged each by keeping whichever of over 100 local disturbances lowered it, and r²SCAN+rVV10 relaxed it to zero stress. This record uses 2 of them.", "check_against_measurements": "This film and charge haven't been checked. In the method's main check, which it missed, singly charged ions' barriers in SiO₂ and As₂Se₃ were about a quarter too low. Six looser comparisons were from 56% too low to 31% too high, and four disputed or doubtful measurements were missed by factors of 2 to 9.", "known_errors": "Cells' barriers scatter by a median 21% of their mean. A missed chain leaves a barrier too high, and a missed site too low. Searched twice as hard from another seed, 11 barriers under 2.8 eV moved by a mean of 7% (37% at worst). Higher ones are usually too high: 11 moved by a mean of 12% (39% at worst), mostly downwards. The RPA, at r²SCAN's structures, differed from 113 full shells' barriers by a mean of 4%, and VASP's r²SCAN from 14 barriers by 1%. In cells four times as large, 9 barriers at charge +1 moved by a mean of 1.4%, and 3 other saddles weren't found again. Real films have rarer and deeper traps, and other defects, than a few small cells do.", "film_alone": {"atoms_in_a_cell": {"Al": 48, "N": 16, "O": 48}, "density_g_per_cm3": 3.19, "r²SCAN_permittivity_at_Γ_as_a_median_of_three_cells": {"static": 8.93, "optical": 3.19}, "gap_at_Γ_eV": {"r²SCAN": 3.8, "r²SCAN+rVV10": 3.74, "PBEsol": 3.14, "HSE06": 4.7, "DD-PBE0": 5.99}}, "definitions": "A cell's barrier is the highest top on the lowest chain of hops found that takes the guest from its lowest site to a site at least 10 Å away, and counts from the lowest site. The search, in r²SCAN, pulled the guest from the low sites in many directions, ran elastic bands between some of them, converged the saddles that mattered, and relaxed to both sides of each. The other methods were run only at the first site and r²SCAN's one or two highest tops, so they can miss their own highest. It's that atom's own barrier, with no field and no other defect. The charge is the whole cell's, and the barrier has no correction for its images. The film's strain energy is that of its atoms as they stand, with the guest taken away, over the untouched film. Its lasting change compares the last site with the first, each emptied and relaxed. Two of the film's atoms count as bonded up to 0.33 Å over their covalent radii's sum, unless both are Si, Ge, B or P and they share two or more N, O or C neighbours. A bond is listed as broken or made only if their distance also changes by over 0.5 Å, and a metal's contacts with metals, Si or Ge aren't listed.", "this_charge's_mean_energy_over_the_stablest_at_mid-gap_eV": {"r²SCAN": 0.27, "HSE06": 0.56}, "mean_barrier_eV": {"r²SCAN": 2.02, "r²SCAN+rVV10": 2.02, "PBEsol": 1.77, "HSE06": 2.0, "DD-PBE0": 2.04}, "methods_spread_percent_of_r²SCAN's": 13, "methods_agree_on_the_cells'_order": true, "rates": {"about": "log₁₀ of the rate a second of such a move, from each method's mean barrier, with an assumed prefactor of 10¹³ a second, no field, and the film and the charge unchanged. An error of 0.2 eV is 1.5 powers of ten at 400 °C.", "100 °C": {"r²SCAN": -14.3, "r²SCAN+rVV10": -14.3, "PBEsol": -10.9, "HSE06": -14.0, "DD-PBE0": -14.6, "r²SCAN's_slowest_and_fastest_cells": [-17.1, -11.6]}, "400 °C": {"r²SCAN": -2.1, "r²SCAN+rVV10": -2.1, "PBEsol": -0.3, "HSE06": -2.0, "DD-PBE0": -2.3, "r²SCAN's_slowest_and_fastest_cells": [-3.7, -0.6]}}, "by_cell": {"cell 1": {"search": "4 paths that a learned potential proposed, 274 pulls and 9 bands met 89 sites and 25 converged saddles, in 7,450 force calls, of which the last 3,660 gained little or nothing.", "barrier_eV": {"r²SCAN": 1.82, "r²SCAN+rVV10": 1.82, "PBEsol": 1.55, "HSE06": 1.81, "DD-PBE0": 1.86}, "r²SCAN": {"lowest_site": {"film's_bonds_changed": {"broken": {"Al–N": 1}}, "neighbours_Å": "O 1.98, N 2.01, Al 2.28, O 2.64", "guest's_Bader_charge_e": -0.25, "cell's_moment_μB": 1.0, "guest's_Hirshfeld_moment_μB": 0.86, "highest_filled_level": {"over_the_film's_valence_edge_eV": 1.22, "share_on_the_guest": 0.7}, "lowest_empty_level": {"over_the_film's_valence_edge_eV": 2.59, "share_on_the_guest": 0.78}, "film's_strain_energy_eV": 2.7, "atoms_within_3.6_Å_of_the_guest_xyz": "O -0.94 -1.13 -1.32; N 0.74 1.52 1.08; Al 1.68 0.95 -1.21; O -0.45 -1.62 2.04; Al 0.46 -1.20 -2.39; O -1.96 0.67 1.83; Al -0.54 1.59 2.48; Al 0.75 3.06 0.08; O 2.00 -0.34 -2.45; Al -2.20 -1.15 2.03; N 1.14 2.60 -1.69; Al -2.49 -1.93 -1.19; Al 2.14 1.63 2.21; Al 0.29 -3.14 1.50; O 3.39 0.79 -0.63; Al 0.97 -1.23 3.17"}, "highest_top": {"distance_from_the_lowest_site_Å": 1.8, "film's_bonds_changed_since_then": {"broken": {"Al–O": 3}, "made": {"Al–N": 1, "Al–O": 3}}, "neighbours_Å": "O 1.99, N 2.10, O 2.29, Al 2.52, Al 2.53", "guest's_Bader_charge_e": -0.18, "cell's_moment_μB": 1.0, "guest's_Hirshfeld_moment_μB": 0.82, "highest_filled_level": {"over_the_film's_valence_edge_eV": 1.64, "share_on_the_guest": 0.65}, "lowest_empty_level": {"over_the_film's_valence_edge_eV": 3.32, "share_on_the_guest": 0.7}, "film's_strain_energy_eV": 2.25, "atoms_within_3.6_Å_of_the_guest_xyz": "O -1.40 -1.42 -0.05; N 0.18 2.00 -0.63; O 1.87 0.54 1.21; Al -1.37 1.98 0.75; Al 1.14 -1.22 1.90; Al 1.42 2.18 0.68; O 1.35 -2.35 0.50; Al -0.36 -2.77 -0.09; Al 0.89 1.37 -2.28; O -2.77 1.11 -0.02; O -1.31 1.33 2.35; Al -2.96 -0.71 0.28; O 1.01 -0.02 -3.40; O -1.77 -0.39 -3.07"}, "hops": [{"top_eV": 1.82, "neighbours_at_the_top_Å": "O 1.99, N 2.10, O 2.29, Al 2.52, Al 2.53", "next_site_eV": 0.7, "neighbours_there_Å": "O 2.13, O 2.21, Al 2.33, O 2.43, Al 2.46, N 2.52", "guest_moves_Å": 4.0, "film's_largest_move_Å": 1.1, "lesser_sites_passed": 2}, {"top_eV": 1.47, "neighbours_at_the_top_Å": "O 2.17, O 2.31, N 2.37, Al 2.42, O 2.42, Al 2.52, O 2.55, Al 3.06", "next_site_eV": 0.82, "neighbours_there_Å": "O 2.21, O 2.29, N 2.36, O 2.46, Al 2.54, Al 2.58, Al 2.60, Al 2.72", "guest_moves_Å": 2.2, "film's_largest_move_Å": 1.1, "lesser_sites_passed": 2}, {"top_eV": 1.66, "neighbours_at_the_top_Å": "N 2.17, O 2.22, O 2.25, Al 2.29, Al 2.35, Al 2.47, N 2.49, Al 2.55", "next_site_eV": 0.93, "neighbours_there_Å": "N 2.09, O 2.16, Al 2.31, Al 2.38, O 2.39, Al 2.53, Al 2.57, N 2.58", "guest_moves_Å": 3.3, "film's_largest_move_Å": 1.0, "lesser_sites_passed": 4}, {"top_eV": 1.72, "neighbours_at_the_top_Å": "N 2.11, O 2.23, N 2.25, Al 2.36, Al 2.39, O 2.40, Al 2.45, Al 2.56", "next_site_eV": 0.61, "neighbours_there_Å": "N 2.13, N 2.15, O 2.21, Al 2.30, Al 2.41, Al 2.56, Al 2.59", "guest_moves_Å": 1.7, "film's_largest_move_Å": 2.4, "lesser_sites_passed": 1}, {"top_eV": 1.41, "neighbours_at_the_top_Å": "N 2.20, Al 2.25, Al 2.28, N 2.35, N 2.55, Al 2.58, O 2.61, Al 3.09", "next_site_eV": 0.45, "neighbours_there_Å": "O 2.21, Al 2.24, N 2.26, N 2.30, N 2.40, Al 2.60", "guest_moves_Å": 1.7, "film's_largest_move_Å": 1.2}, {"top_eV": 1.49, "neighbours_at_the_top_Å": "N 2.15, N 2.35, O 2.38, Al 2.41, N 2.42, Al 2.43, Al 2.67", "next_site_eV": 0.0, "neighbours_there_Å": "O 1.98, N 2.01, Al 2.28, O 2.64", "guest_moves_Å": 4.0, "film's_largest_move_Å": 2.6, "lesser_sites_passed": 5}], "film's_bonds_changed_at_the_end": "none", "lasting_change_in_the_film_eV": 0.0}}, "cell 2": {"search": "3 paths that a learned potential proposed, 248 pulls and 11 bands met 119 sites and 35 converged saddles, in 8,027 force calls, of which the last 3,875 gained little or nothing.", "barrier_eV": {"r²SCAN": 2.23, "r²SCAN+rVV10": 2.22, "PBEsol": 1.99, "HSE06": 2.19, "DD-PBE0": 2.23}, "r²SCAN": {"lowest_site": {"film's_bonds_changed": {"broken": {"Al–O": 5, "Al–N": 1}, "made": {"Al–O": 5}}, "neighbours_Å": "O 2.09, N 2.10, Al 2.38", "guest's_Bader_charge_e": -0.32, "cell's_moment_μB": 1.0, "guest's_Hirshfeld_moment_μB": 0.85, "highest_filled_level": {"over_the_film's_valence_edge_eV": 1.02, "share_on_the_guest": 0.7}, "lowest_empty_level": {"over_the_film's_valence_edge_eV": 2.6, "share_on_the_guest": 0.76}, "film's_strain_energy_eV": 2.33, "atoms_within_3.6_Å_of_the_guest_xyz": "O -1.93 -0.02 0.80; N 1.16 -1.08 -1.38; Al 1.24 -0.62 1.94; Al -0.14 -2.37 -1.06; Al 0.77 0.31 -2.59; Al -2.76 -1.22 -0.27; O 1.29 2.73 0.27; N 0.35 2.08 -2.21; O -1.76 -1.82 -1.73; Al -1.71 -0.09 2.55; O -0.08 -0.30 3.23; N 2.94 0.27 1.58; O -0.94 -3.21 0.36; Al 2.41 2.04 1.40; O 1.38 -2.37 2.12"}, "highest_top": {"distance_from_the_lowest_site_Å": 4.2, "film's_bonds_changed_since_then": {"broken": {"Al–O": 5}, "made": {"Al–O": 8, "Al–N": 1}}, "neighbours_Å": "Al 2.26, O 2.32, O 2.34, Al 2.39, N 2.44, Al 2.50, O 2.59", "guest's_Bader_charge_e": -0.33, "cell's_moment_μB": 1.0, "guest's_Hirshfeld_moment_μB": 0.84, "highest_filled_level": {"over_the_film's_valence_edge_eV": 1.41, "share_on_the_guest": 0.6}, "lowest_empty_level": {"over_the_film's_valence_edge_eV": 2.75, "share_on_the_guest": 0.7}, "film's_strain_energy_eV": 1.7, "atoms_within_3.6_Å_of_the_guest_xyz": "Al -1.33 1.83 0.03; O 1.51 -1.70 0.45; O -2.00 0.42 -1.14; Al -0.33 -2.34 0.32; N 1.64 0.95 1.54; Al 1.66 1.87 -0.18; O -1.31 1.29 1.83; Al 2.26 -1.07 -1.10; N 2.02 0.76 -1.70; Al 0.27 2.11 2.00; N 0.19 2.93 0.26; O -2.11 -2.15 -0.02; Al 2.70 -0.60 1.56; O -0.20 -2.60 2.16; O 0.02 -3.18 -1.20; Al -3.02 -1.07 -1.14; O -0.34 0.56 -3.36; Al -1.78 1.25 -2.71"}, "hops": [{"top_eV": 0.82, "neighbours_at_the_top_Å": "N 2.12, O 2.22, Al 2.36, Al 2.45, O 2.45", "next_site_eV": 0.32, "neighbours_there_Å": "O 2.24, N 2.28, O 2.31, Al 2.54, Al 2.56, Al 2.56, N 2.62, Al 2.64", "guest_moves_Å": 0.7, "film's_largest_move_Å": 1.3, "lesser_sites_passed": 1}, {"top_eV": 1.84, "neighbours_at_the_top_Å": "O 1.97, N 2.19, O 2.20, Al 2.35", "next_site_eV": 1.29, "neighbours_there_Å": "O 2.07, O 2.08, N 2.19, Al 2.39, Al 2.39", "guest_moves_Å": 2.5, "film's_largest_move_Å": 1.5, "lesser_sites_passed": 2}, {"top_eV": 2.23, "neighbours_at_the_top_Å": "Al 2.26, O 2.32, O 2.34, Al 2.39, N 2.44, Al 2.50, O 2.59", "next_site_eV": 1.16, "neighbours_there_Å": "O 2.24, N 2.25, O 2.29, O 2.40, Al 2.44, Al 2.46, Al 2.65", "guest_moves_Å": 2.5, "film's_largest_move_Å": 0.2}, {"top_eV": 2.04, "neighbours_at_the_top_Å": "O 2.21, O 2.26, Al 2.30, O 2.43, O 2.47, Al 2.49, O 2.56", "next_site_eV": 1.11, "neighbours_there_Å": "N 2.25, O 2.30, O 2.37, Al 2.42, Al 2.60, Al 2.64", "guest_moves_Å": 2.6, "film's_largest_move_Å": 1.7, "lesser_sites_passed": 4}, {"top_eV": 1.75, "top_is": "the highest point of a pull or a band, as no saddle converged", "neighbours_at_the_top_Å": "O 2.34, O 2.37, O 2.37, Al 2.38, O 2.48, Al 2.54, Al 2.57, Al 2.66, N 2.72", "next_site_eV": 0.63, "neighbours_there_Å": "O 2.08, O 2.12, Al 2.34, O 2.41, O 2.62", "guest_moves_Å": 1.6, "film's_largest_move_Å": 1.6}, {"top_eV": 1.84, "top_is": "the highest point of a pull or a band, as no saddle converged", "neighbours_at_the_top_Å": "O 2.00, O 2.11, Al 2.33, Al 2.40, Al 2.79", "next_site_eV": 0.23, "neighbours_there_Å": "N 2.19, O 2.26, O 2.38, Al 2.39, O 2.50", "guest_moves_Å": 4.3, "film's_largest_move_Å": 0.6, "lesser_sites_passed": 3}], "film's_bonds_changed_at_the_end": {"broken": {"Al–O": 7}, "made": {"Al–O": 8, "Al–N": 1}}, "lasting_change_in_the_film_eV": -1.12}}}, "run_times": ["further relaxations at one charge, in r²SCAN at the searches' cutoff, in our DFT code, 2 runs (113 atoms): 91 to 94 s each on one H100.", "a stretch of the search for hops, in r²SCAN at the searches' cutoff, in our DFT code, 4 runs (113 atoms): 582 to 978 s each on one H100.", "searches for saddles and their ends with a learned potential, and not DFT, 4 runs (113 atoms): 382 to 540 s each on one shared H100.", "saddles from proposed paths, in r²SCAN at the searches' cutoff, in our DFT code, 2 runs (113 atoms): 120 to 155 s each on one H100.", "bands that could complete a lower chain, in r²SCAN at the searches' cutoff, in our DFT code (113 atoms): 61 s on one H100.", "single points in r²SCAN, with the search for lower states, in our DFT code, 7 runs (112 to 113 atoms): 90 to 359 s each on 8 vCPUs (AMD EPYC 9755).", "single points in r²SCAN, then r²SCAN+rVV10, then PBEsol, with the search for lower states, in our DFT code, 6 runs (113 atoms): 122 to 154 s each on 8 vCPUs (AMD EPYC 9755).", "single points in HSE06, then DD-PBE0, with the search for lower states, in our DFT code, 6 runs (113 atoms): 22 to 29 s each on one H100.", "relaxations of the film with the guest taken out, in r²SCAN at the searches' cutoff, in our DFT code, 2 runs (112 atoms): 104 to 118 s each on 4 vCPUs (AMD EPYC 9755)."]}